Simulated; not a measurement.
{"material": "amorphous Y₀.₆Be₀.₄O₁.₁₁N₀.₁₂ on 4H-SiC", "family": "amorphous insulators on GaN and silicon carbide", "design": {"channel": "4H-SiC", "host": "Y", "guest": "Be", "share": 0.4, "nitrogen": 0.1}, "what": "one periodic stack of amorphous Y₀.₆Be₀.₄O₁.₁₁N₀.₁₂ and 4H-SiC(0001), with two interfaces", "formula": "Be19Y29C120H24N7O64Si120", "method": "Quenched from the melt with the learned potential PET-MAD, and partly relaxed in r²SCAN with the channel's inner planes held. The barriers use this stack's line-up, HSE06 edges for the channel, and dielectric-dependent PBE0 edges for the vibrating glass. The channel is two mirrored halves, whose backs are capped with hydrogen and face each other across a gap.", "check_against_measurements": {"summary": "Barriers for holes were compared with 18 photoemission values from three groups, mostly of simple oxides on GaN. A change of insulator within one group's values was 0.63 eV off, against 1.03 eV for predicting no change, but among the metal oxides alone it was hardly better than predicting no change. Barriers for electrons failed the same check (1.6 eV off, no better than no change), and oxynitrides, the interface's own dipole and the other properties are unchecked.", "properties": {"barrier for holes": {"bar": "missed, with an error in a change of 0.63 eV, where 0.5 was allowed and predicting no change gives 1.03", "least_change_taken_as_resolved": "0.65 eV"}}, "failed": {"barrier for electrons": "an error in a change of 1.63 eV, against a bar of 0.50 and 1.60 for predicting no change"}}, "known_limit": "Against 12 measured cases on GaN and SiC, ten of this method's conduction edges were within about 0.8 eV, as often high as low. MgO's was about 3 eV too low, and that of an oxide of Al and Ti 1.5 eV too high. So a change in the barrier for electrons between insulators was no better than predicting none.", "caveats": ["By our own rule, a cell is partly crystallised if its cations' strongest Bragg peak is over half a perfect crystal's. Glassy ones have 0.15 to 0.4 of it, and some lie between.", "The hybrid's gaps of these glasses can miss those of real films by about 2 eV either way. Silica's is 9.9 eV against a measured 8.9 (Afanas'ev and Stesmans, 2000), and MgO's barriers on GaN are 2.3 eV for holes and 0.1 for electrons, against a measured 1.2 and 2.8 (Supardan and colleagues, 2019)."], "quench_ps": 13.8, "partly_crystallised": false, "strongest_bragg_peak_of_the_cations": 0.209, "barriers_ev": {"electrons": 0.437, "holes": 1.548}, "r2scan_gap_at_one_k_point_ev": 2.742, "largest_force_left_ev_angstrom": 0.071, "structure_from_learned_potential": {"lattice_angstrom": [[9.228, 5.328, 0.0], [-9.228, 5.328, 0.0], [0.0, 0.0, 44.791]], "sites_fractional": [["Si", 0.9947, 0.4981, 0.6102], ["Si", 0.1648, 0.8379, 0.6128], ["Si", 0.0021, 0.0001, 0.6115], ["Si", 0.1672, 0.337, 0.6123], ["Si", 0.3319, 0.6649, 0.6121], ["Si", 0.3345, 0.1676, 0.6109], ["Si", 0.5023, 0.5011, 0.6149], ["Si", 0.6687, 0.8346, 0.6129], ["Si", 0.4998, 0.9975, 0.6119], ["Si", 0.6701, 0.333, 0.6135], ["Si", 0.8334, 0.6679, 0.6094], ["Si", 0.834, 0.1642, 0.6127], ["C", 0.165, 0.6685, 0.599], ["C", 0.3338, 0.9997, 0.5982], ["C", 0.1676, 0.1688, 0.5982], ["C", 0.3349, 0.5006, 0.5982], ["C", 0.5006, 0.832, 0.5985], ["C", 0.503, 0.3335, 0.5992], ["C", 0.6655, 0.6678, 0.5982], ["C", 0.8347, 0.999, 0.5982], ["C", 0.667, 0.1658, 0.5987], ["C", 0.8296, 0.4984, 0.5971], ["C", 0.0011, 0.8349, 0.5965], ["C", 0.9987, 0.3324, 0.5978], ["Si", 0.1664, 0.6673, 0.556], ["Si", 0.3333, 0.9997, 0.5557], ["Si", 0.1668, 0.1672, 0.5557], ["Si", 0.334, 0.5002, 0.5561], ["Si", 0.5005, 0.8329, 0.5559], ["Si", 0.5009, 0.3337, 0.5563], ["Si", 0.6657, 0.667, 0.5559], ["Si", 0.8335, 0.9995, 0.5558], ["Si", 0.6667, 0.1668, 0.5561], ["Si", 0.832, 0.499, 0.5552], ["Si", 0.0004, 0.8339, 0.5551], ["Si", 0.9998, 0.3328, 0.5557], ["C", 0.1667, 0.5, 0.5417], ["C", 0.3333, 0.8333, 0.5417], ["C", 0.1667, 1.0, 0.5417], ["C", 0.3333, 0.3333, 0.5417], ["C", 0.5, 0.6667, 0.5417], ["C", 0.5, 0.1667, 0.5417], ["C", 0.6667, 0.5, 0.5417], ["C", 0.8333, 0.8333, 0.5417], ["C", 0.6667, 1.0, 0.5417], ["C", 0.8333, 0.3333, 0.5417], ["C", 0.0, 0.6667, 0.5417], ["C", 0.0, 0.1667, 0.5417], ["Si", 0.1667, 0.5, 0.4994], ["Si", 0.3333, 0.8333, 0.4994], ["Si", 0.1667, 1.0, 0.4994], ["Si", 0.3333, 0.3333, 0.4994], ["Si", 0.5, 0.6667, 0.4994], ["Si", 0.5, 0.1667, 0.4994], ["Si", 0.6667, 0.5, 0.4994], ["Si", 0.8333, 0.8333, 0.4994], ["Si", 0.6667, 1.0, 0.4994], ["Si", 0.8333, 0.3333, 0.4994], ["Si", 0.0, 0.6667, 0.4994], ["Si", 0.0, 0.1667, 0.4994], ["C", 0.1667, 0.6667, 0.4853], ["C", 0.3333, 0.0, 0.4853], ["C", 0.1667, 0.1667, 0.4853], ["C", 0.3333, 0.5, 0.4853], ["C", 0.5, 0.8333, 0.4853], ["C", 0.5, 0.3333, 0.4853], ["C", 0.6667, 0.6667, 0.4853], ["C", 0.8333, 0.0, 0.4853], ["C", 0.6667, 0.1667, 0.4853], ["C", 0.8333, 0.5, 0.4853], ["C", 0.0, 0.8333, 0.4853], ["C", 0.0, 0.3333, 0.4853], ["Si", 0.1667, 0.6667, 0.4432], ["Si", 0.3333, 0.0, 0.4432], ["Si", 0.1667, 0.1667, 0.4432], ["Si", 0.3333, 0.5, 0.4432], ["Si", 0.5, 0.8333, 0.4432], ["Si", 0.5, 0.3333, 0.4432], ["Si", 0.6667, 0.6667, 0.4432], ["Si", 0.8333, 0.0, 0.4432], ["Si", 0.6667, 0.1667, 0.4432], ["Si", 0.8333, 0.5, 0.4432], ["Si", 0.0, 0.8333, 0.4432], ["Si", 0.0, 0.3333, 0.4432], ["C", 1.0, 0.5, 0.4292], ["C", 0.1667, 0.8333, 0.4292], ["C", 0.0, 0.0, 0.4292], ["C", 0.1667, 0.3333, 0.4292], ["C", 0.3333, 0.6667, 0.4292], ["C", 0.3333, 0.1667, 0.4292], ["C", 0.5, 0.5, 0.4292], ["C", 0.6667, 0.8333, 0.4292], ["C", 0.5, 1.0, 0.4292], ["C", 0.6667, 0.3333, 0.4292], ["C", 0.8333, 0.6667, 0.4292], ["C", 0.8333, 0.1667, 0.4292], ["Si", 1.0, 0.5, 0.387], ["Si", 0.1667, 0.8333, 0.387], ["Si", 0.0, 0.0, 0.387], ["Si", 0.1667, 0.3333, 0.387], ["Si", 0.3333, 0.6667, 0.387], ["Si", 0.3333, 0.1667, 0.387], ["Si", 0.5, 0.5, 0.387], ["Si", 0.6667, 0.8333, 0.387], ["Si", 0.5, 1.0, 0.387], ["Si", 0.6667, 0.3333, 0.387], ["Si", 0.8333, 0.6667, 0.387], ["Si", 0.8333, 0.1667, 0.387], ["C", 0.1667, 0.6667, 0.3729], ["C", 0.3333, 0.0, 0.3729], ["C", 0.1667, 0.1667, 0.3729], ["C", 0.3333, 0.5, 0.3729], ["C", 0.5, 0.8333, 0.3729], ["C", 0.5, 0.3333, 0.3729], ["C", 0.6667, 0.6667, 0.3729], ["C", 0.8333, 0.0, 0.3729], ["C", 0.6667, 0.1667, 0.3729], ["C", 0.8333, 0.5, 0.3729], ["C", 0.0, 0.8333, 0.3729], ["C", 0.0, 0.3333, 0.3729], ["H", 0.1667, 0.6667, 0.349], ["H", 0.3333, 0.0, 0.349], ["H", 0.1667, 0.1667, 0.349], ["H", 0.3333, 0.5, 0.349], ["H", 0.5, 0.8333, 0.349], ["H", 0.5, 0.3333, 0.349], ["H", 0.6667, 0.6667, 0.349], ["H", 0.8333, 0.0, 0.349], ["H", 0.6667, 0.1667, 0.349], ["H", 0.8333, 0.5, 0.349], ["H", 0.0, 0.8333, 0.349], ["H", 0.0, 0.3333, 0.349], ["Si", 0.995, 0.5049, 0.0007], ["Si", 0.1679, 0.8358, 0.9977], ["Si", 0.999, 0.0075, 0.9994], ["Si", 0.1642, 0.3405, 0.9987], ["Si", 0.3348, 0.6731, 0.0009], ["Si", 0.3282, 0.169, 0.9964], ["Si", 0.5015, 0.5098, 0.9984], ["Si", 0.6702, 0.8444, 0.0019], ["Si", 0.5037, 0.0051, 0.9999], ["Si", 0.6667, 0.3388, 0.9997], ["Si", 0.836, 0.6733, 1.0], ["Si", 0.8333, 0.1732, 0.0019], ["C", 0.1654, 0.67, 0.0137], ["C", 0.3341, 0.0042, 0.0121], ["C", 0.1663, 0.1734, 0.0129], ["C", 0.333, 0.504, 0.0134], ["C", 0.5007, 0.8385, 0.0151], ["C", 0.4972, 0.3372, 0.0115], ["C", 0.6685, 0.6736, 0.0133], ["C", 0.8363, 0.0075, 0.0153], ["C", 0.6661, 0.1726, 0.0145], ["C", 0.8305, 0.5046, 0.015], ["C", 0.0028, 0.8402, 0.0128], ["C", 1.0, 0.3399, 0.0139], ["Si", 0.1664, 0.6676, 0.056], ["Si", 0.3333, 0.0008, 0.0552], ["Si", 0.1669, 0.168, 0.0555], ["Si", 0.3332, 0.5, 0.0559], ["Si", 0.4999, 0.8342, 0.0567], ["Si", 0.4989, 0.3336, 0.0551], ["Si", 0.6668, 0.6674, 0.056], ["Si", 0.8343, 0.0012, 0.0568], ["Si", 0.6662, 0.1678, 0.0565], ["Si", 0.8327, 0.5007, 0.0566], ["Si", 0.001, 0.8347, 0.0556], ["Si", 0.0004, 0.3345, 0.0563], ["C", 0.1667, 0.5, 0.0701], ["C", 0.3333, 0.8333, 0.0701], ["C", 0.1667, 1.0, 0.0701], ["C", 0.3333, 0.3333, 0.0701], ["C", 0.5, 0.6667, 0.0701], ["C", 0.5, 0.1667, 0.0701], ["C", 0.6667, 0.5, 0.0701], ["C", 0.8333, 0.8333, 0.0701], ["C", 0.6667, 1.0, 0.0701], ["C", 0.8333, 0.3333, 0.0701], ["C", 0.0, 0.6667, 0.0701], ["C", 0.0, 0.1667, 0.0701], ["Si", 0.1667, 0.5, 0.1124], ["Si", 0.3333, 0.8333, 0.1124], ["Si", 0.1667, 1.0, 0.1124], ["Si", 0.3333, 0.3333, 0.1124], ["Si", 0.5, 0.6667, 0.1124], ["Si", 0.5, 0.1667, 0.1124], ["Si", 0.6667, 0.5, 0.1124], ["Si", 0.8333, 0.8333, 0.1124], ["Si", 0.6667, 1.0, 0.1124], ["Si", 0.8333, 0.3333, 0.1124], ["Si", 0.0, 0.6667, 0.1124], ["Si", 0.0, 0.1667, 0.1124], ["C", 0.1667, 0.6667, 0.1265], ["C", 0.3333, 0.0, 0.1265], ["C", 0.1667, 0.1667, 0.1265], ["C", 0.3333, 0.5, 0.1265], ["C", 0.5, 0.8333, 0.1265], ["C", 0.5, 0.3333, 0.1265], ["C", 0.6667, 0.6667, 0.1265], ["C", 0.8333, 0.0, 0.1265], ["C", 0.6667, 0.1667, 0.1265], ["C", 0.8333, 0.5, 0.1265], ["C", 0.0, 0.8333, 0.1265], ["C", 0.0, 0.3333, 0.1265], ["Si", 0.1667, 0.6667, 0.1687], ["Si", 0.3333, 0.0, 0.1687], ["Si", 0.1667, 0.1667, 0.1687], ["Si", 0.3333, 0.5, 0.1687], ["Si", 0.5, 0.8333, 0.1687], ["Si", 0.5, 0.3333, 0.1687], ["Si", 0.6667, 0.6667, 0.1687], ["Si", 0.8333, 0.0, 0.1687], ["Si", 0.6667, 0.1667, 0.1687], ["Si", 0.8333, 0.5, 0.1687], ["Si", 0.0, 0.8333, 0.1687], ["Si", 0.0, 0.3333, 0.1687], ["C", 1.0, 0.5, 0.1826], ["C", 0.1667, 0.8333, 0.1826], ["C", 0.0, 0.0, 0.1826], ["C", 0.1667, 0.3333, 0.1826], ["C", 0.3333, 0.6667, 0.1826], ["C", 0.3333, 0.1667, 0.1826], ["C", 0.5, 0.5, 0.1826], ["C", 0.6667, 0.8333, 0.1826], ["C", 0.5, 1.0, 0.1826], ["C", 0.6667, 0.3333, 0.1826], ["C", 0.8333, 0.6667, 0.1826], ["C", 0.8333, 0.1667, 0.1826], ["Si", 1.0, 0.5, 0.2249], ["Si", 0.1667, 0.8333, 0.2249], ["Si", 0.0, 0.0, 0.2249], ["Si", 0.1667, 0.3333, 0.2249], ["Si", 0.3333, 0.6667, 0.2249], ["Si", 0.3333, 0.1667, 0.2249], ["Si", 0.5, 0.5, 0.2249], ["Si", 0.6667, 0.8333, 0.2249], ["Si", 0.5, 1.0, 0.2249], ["Si", 0.6667, 0.3333, 0.2249], ["Si", 0.8333, 0.6667, 0.2249], ["Si", 0.8333, 0.1667, 0.2249], ["C", 0.1667, 0.6667, 0.2389], ["C", 0.3333, 0.0, 0.2389], ["C", 0.1667, 0.1667, 0.2389], ["C", 0.3333, 0.5, 0.2389], ["C", 0.5, 0.8333, 0.2389], ["C", 0.5, 0.3333, 0.2389], ["C", 0.6667, 0.6667, 0.2389], ["C", 0.8333, 0.0, 0.2389], ["C", 0.6667, 0.1667, 0.2389], ["C", 0.8333, 0.5, 0.2389], ["C", 0.0, 0.8333, 0.2389], ["C", 0.0, 0.3333, 0.2389], ["H", 0.1667, 0.6667, 0.2628], ["H", 0.3333, 0.0, 0.2628], ["H", 0.1667, 0.1667, 0.2628], ["H", 0.3333, 0.5, 0.2628], ["H", 0.5, 0.8333, 0.2628], ["H", 0.5, 0.3333, 0.2628], ["H", 0.6667, 0.6667, 0.2628], ["H", 0.8333, 0.0, 0.2628], ["H", 0.6667, 0.1667, 0.2628], ["H", 0.8333, 0.5, 0.2628], ["H", 0.0, 0.8333, 0.2628], ["H", 0.0, 0.3333, 0.2628], ["O", 0.3311, 0.0436, 0.8756], ["Y", 0.4971, 0.1518, 0.6789], ["Y", 0.952, 0.0176, 0.7947], ["Y", 0.6694, 0.8873, 0.8693], ["Y", 0.3282, 0.3432, 0.6804], ["O", 0.4932, 0.9884, 0.6487], ["O", 0.4611, 0.8845, 0.9055], ["O", 0.0755, 0.1918, 0.8284], ["Y", 0.3211, 0.8253, 0.7506], ["O", 0.5392, 0.9893, 0.7829], ["O", 0.1682, 0.3464, 0.6487], ["Be", 0.2472, 0.3228, 0.8169], ["O", 0.7596, 0.9625, 0.8254], ["O", 0.6183, 0.6277, 0.8335], ["Y", 0.3043, 0.1925, 0.7479], ["Be", 0.6129, 0.0633, 0.9008], ["Be", 0.1988, 0.5967, 0.8273], ["O", 0.4168, 0.7052, 0.7617], ["O", 0.8218, 0.1647, 0.9655], ["Y", 0.0523, 0.3701, 0.7464], ["O", 0.3383, 0.5615, 0.9079], ["O", 0.5044, 0.4194, 0.8952], ["O", 0.07, 0.9113, 0.816], ["N", 0.3048, 0.1564, 0.9578], ["N", 0.9057, 0.4295, 0.7041], ["Be", 0.844, 0.4022, 0.669], ["O", 0.9731, 0.4851, 0.6465], ["O", 0.3408, 0.6805, 0.9645], ["O", 0.7318, 0.4593, 0.842], ["O", 0.1193, 0.7141, 0.8991], ["O", 0.2066, 0.4031, 0.7113], ["Y", 0.1671, 0.1073, 0.8667], ["O", 0.5004, 0.0006, 0.715], ["Be", 0.1722, 0.0327, 0.6642], ["N", 0.8269, 0.2685, 0.7691], ["N", 0.7805, 0.5017, 0.9139], ["O", 0.6363, 0.0816, 0.8654], ["O", 0.7315, 0.0281, 0.9159], ["Y", 0.3385, 0.3599, 0.9316], ["Y", 0.9326, 0.5082, 0.8737], ["Be", 0.1361, 0.0494, 0.9456], ["O", 0.9205, 0.3424, 0.8353], ["Y", 0.1383, 0.5102, 0.6787], ["Be", 0.7494, 0.6151, 0.8456], ["Be", 0.8301, 0.5134, 0.9517], ["O", 0.515, 0.2403, 0.7663], ["Y", 0.7015, 0.3636, 0.7373], ["O", 0.4578, 0.7593, 0.8467], ["O", 0.5801, 0.1866, 0.913], ["Y", 0.9963, 0.6687, 0.7222], ["O", 0.1119, 0.9813, 0.9136], ["O", 0.6785, 0.8738, 0.9659], ["Y", 0.5339, 0.2504, 0.867], ["Y", 0.9277, 0.4962, 0.7987], ["O", 0.6777, 0.8505, 0.6508], ["O", 0.6858, 0.7093, 0.902], ["O", 0.7503, 0.5869, 0.7246], ["Be", 0.9839, 0.8156, 0.6594], ["O", 0.3243, 0.1569, 0.6486], ["O", 0.7862, 0.9998, 0.7008], ["O", 0.5723, 0.5963, 0.7667], ["Y", 0.1584, 0.5849, 0.9321], ["Be", 0.6727, 0.3343, 0.9284], ["Y", 0.5386, 0.4008, 0.8027], ["Be", 0.4641, 0.0983, 0.7878], ["Y", 0.3121, 0.8343, 0.8667], ["O", 0.0326, 0.8676, 0.7562], ["O", 0.0562, 0.1561, 0.7543], ["O", 0.7624, 0.9064, 0.7653], ["O", 0.0131, 0.9899, 0.6486], ["O", 0.5265, 0.008, 0.9632], ["O", 0.1727, 0.8308, 0.9609], ["Y", 0.7118, 0.1464, 0.8181], ["Y", 0.9704, 0.9825, 0.7196], ["O", 0.3235, 0.6649, 0.6487], ["O", 0.7621, 0.5225, 0.7775], ["O", 0.687, 0.36, 0.9631], ["O", 0.83, 0.1488, 0.6488], ["O", 0.9031, 0.7282, 0.8592], ["Y", 0.6852, 0.6561, 0.6816], ["Y", 0.4637, 0.8156, 0.6829], ["O", 0.1546, 0.3489, 0.9614], ["O", 0.9454, 0.8021, 0.693], ["N", 0.1106, 0.6757, 0.8332], ["N", 0.5101, 0.5002, 0.6522], ["Be", 0.6549, 0.5436, 0.905], ["O", 0.8431, 0.6637, 0.9633], ["Y", 0.5744, 0.7708, 0.7985], ["O", 0.2939, 0.9963, 0.7761], ["Be", 0.0305, 0.7748, 0.8359], ["O", 0.4841, 0.3013, 0.7099], ["O", 0.1579, 0.2444, 0.8993], ["O", 0.1932, 0.0913, 0.6983], ["Be", 0.7845, 0.0112, 0.6666], ["O", 0.687, 0.3281, 0.6515], ["Be", 0.7114, 0.6053, 0.7565], ["Y", 0.3508, 0.9973, 0.931], ["Y", 0.403, 0.5228, 0.8629], ["O", 0.3591, 0.3078, 0.8433], ["O", 0.502, 0.5295, 0.9617], ["Be", 0.1324, 0.9102, 0.784], ["O", 0.5246, 0.1824, 0.8196], ["O", 0.9973, 0.0139, 0.9624], ["O", 0.5225, 0.6771, 0.7092], ["O", 0.9961, 0.3991, 0.9058], ["Be", 0.0603, 0.3311, 0.8339], ["Y", 0.9317, 0.7633, 0.9176], ["Be", 0.6871, 0.0227, 0.9524], ["O", 0.15, 0.8604, 0.6495], ["Be", 0.4936, 0.6438, 0.7427], ["O", 0.0858, 0.5966, 0.7621], ["Y", 0.5232, 0.73, 0.9336], ["Y", 0.6982, 0.0464, 0.744], ["N", 0.2228, 0.4671, 0.8279], ["Y", 0.9683, 0.2096, 0.9268], ["O", 0.9752, 0.507, 0.9641], ["O", 0.8478, 0.6809, 0.6455], ["O", 0.2308, 0.7223, 0.7061], ["O", 0.3151, 0.3201, 0.786]]}, "structure_after_r2scan": {"lattice_angstrom": [[9.228, 5.328, 0.0], [-9.228, 5.328, 0.0], [0.0, 0.0, 44.791]], "sites_fractional": [["Si", 0.9962, 0.4963, 0.6106], ["Si", 0.1654, 0.835, 0.6124], ["Si", 0.003, 0.9978, 0.612], ["Si", 0.169, 0.333, 0.6125], ["Si", 0.3311, 0.6612, 0.6121], ["Si", 0.3368, 0.1657, 0.6107], ["Si", 0.5037, 0.4994, 0.6156], ["Si", 0.6673, 0.8307, 0.6122], ["Si", 0.4987, 0.9931, 0.6116], ["Si", 0.6714, 0.3309, 0.6132], ["Si", 0.8334, 0.6659, 0.6099], ["Si", 0.8335, 0.1611, 0.613], ["C", 0.1652, 0.6662, 0.5989], ["C", 0.334, 0.9975, 0.5978], ["C", 0.1685, 0.1657, 0.5983], ["C", 0.3355, 0.4979, 0.5984], ["C", 0.4995, 0.8285, 0.5981], ["C", 0.5042, 0.3324, 0.5993], ["C", 0.666, 0.6652, 0.5982], ["C", 0.8353, 0.997, 0.5984], ["C", 0.667, 0.1628, 0.5988], ["C", 0.8314, 0.4974, 0.5974], ["C", 0.001, 0.8326, 0.5968], ["C", 0.9996, 0.3299, 0.5984], ["Si", 0.1663, 0.6669, 0.556], ["Si", 0.3332, 0.9993, 0.5556], ["Si", 0.1668, 0.1666, 0.5558], ["Si", 0.3342, 0.4997, 0.5563], ["Si", 0.5, 0.832, 0.5558], ["Si", 0.5012, 0.3336, 0.5564], ["Si", 0.6657, 0.6663, 0.556], ["Si", 0.8338, 0.9992, 0.5559], ["Si", 0.6666, 0.1662, 0.5561], ["Si", 0.8322, 0.499, 0.5554], ["Si", 0.0003, 0.8335, 0.5552], ["Si", 0.9999, 0.3323, 0.556], ["C", 0.1667, 0.5, 0.5417], ["C", 0.3333, 0.8333, 0.5417], ["C", 0.1667, 1.0, 0.5417], ["C", 0.3333, 0.3333, 0.5417], ["C", 0.5, 0.6667, 0.5417], ["C", 0.5, 0.1667, 0.5417], ["C", 0.6667, 0.5, 0.5417], ["C", 0.8333, 0.8333, 0.5417], ["C", 0.6667, 1.0, 0.5417], ["C", 0.8333, 0.3333, 0.5417], ["C", 0.0, 0.6667, 0.5417], ["C", 0.0, 0.1667, 0.5417], ["Si", 0.1667, 0.5, 0.4994], ["Si", 0.3333, 0.8333, 0.4994], ["Si", 0.1667, 1.0, 0.4994], ["Si", 0.3333, 0.3333, 0.4994], ["Si", 0.5, 0.6667, 0.4994], ["Si", 0.5, 0.1667, 0.4994], ["Si", 0.6667, 0.5, 0.4994], ["Si", 0.8333, 0.8333, 0.4994], ["Si", 0.6667, 1.0, 0.4994], ["Si", 0.8333, 0.3333, 0.4994], ["Si", 0.0, 0.6667, 0.4994], ["Si", 0.0, 0.1667, 0.4994], ["C", 0.1667, 0.6667, 0.4853], ["C", 0.3333, 0.0, 0.4853], ["C", 0.1667, 0.1667, 0.4853], ["C", 0.3333, 0.5, 0.4853], ["C", 0.5, 0.8333, 0.4853], ["C", 0.5, 0.3333, 0.4853], ["C", 0.6667, 0.6667, 0.4853], ["C", 0.8333, 0.0, 0.4853], ["C", 0.6667, 0.1667, 0.4853], ["C", 0.8333, 0.5, 0.4853], ["C", 0.0, 0.8333, 0.4853], ["C", 0.0, 0.3333, 0.4853], ["Si", 0.1667, 0.6667, 0.4432], ["Si", 0.3333, 0.0, 0.4432], ["Si", 0.1667, 0.1667, 0.4432], ["Si", 0.3333, 0.5, 0.4432], ["Si", 0.5, 0.8333, 0.4432], ["Si", 0.5, 0.3333, 0.4432], ["Si", 0.6667, 0.6667, 0.4432], ["Si", 0.8333, 0.0, 0.4432], ["Si", 0.6667, 0.1667, 0.4432], ["Si", 0.8333, 0.5, 0.4432], ["Si", 0.0, 0.8333, 0.4432], ["Si", 0.0, 0.3333, 0.4432], ["C", 1.0, 0.5, 0.4292], ["C", 0.1667, 0.8333, 0.4292], ["C", 0.0, 0.0, 0.4292], ["C", 0.1667, 0.3333, 0.4292], ["C", 0.3333, 0.6667, 0.4292], ["C", 0.3333, 0.1667, 0.4292], ["C", 0.5, 0.5, 0.4292], ["C", 0.6667, 0.8333, 0.4292], ["C", 0.5, 1.0, 0.4292], ["C", 0.6667, 0.3333, 0.4292], ["C", 0.8333, 0.6667, 0.4292], ["C", 0.8333, 0.1667, 0.4292], ["Si", 1.0, 0.5, 0.387], ["Si", 0.1667, 0.8333, 0.387], ["Si", 0.0, 0.0, 0.387], ["Si", 0.1667, 0.3333, 0.387], ["Si", 0.3333, 0.6667, 0.387], ["Si", 0.3333, 0.1667, 0.387], ["Si", 0.5, 0.5, 0.387], ["Si", 0.6667, 0.8333, 0.387], ["Si", 0.5, 1.0, 0.387], ["Si", 0.6667, 0.3333, 0.387], ["Si", 0.8333, 0.6667, 0.387], ["Si", 0.8333, 0.1667, 0.387], ["C", 0.1667, 0.6667, 0.3729], ["C", 0.3333, 0.0, 0.3729], ["C", 0.1667, 0.1667, 0.3729], ["C", 0.3333, 0.5, 0.3729], ["C", 0.5, 0.8333, 0.3729], ["C", 0.5, 0.3333, 0.3729], ["C", 0.6667, 0.6667, 0.3729], ["C", 0.8333, 0.0, 0.3729], ["C", 0.6667, 0.1667, 0.3729], ["C", 0.8333, 0.5, 0.3729], ["C", 0.0, 0.8333, 0.3729], ["C", 0.0, 0.3333, 0.3729], ["H", 0.1667, 0.6667, 0.349], ["H", 0.3333, 0.0, 0.349], ["H", 0.1667, 0.1667, 0.349], ["H", 0.3333, 0.5, 0.349], ["H", 0.5, 0.8333, 0.349], ["H", 0.5, 0.3333, 0.349], ["H", 0.6667, 0.6667, 0.349], ["H", 0.8333, 0.0, 0.349], ["H", 0.6667, 0.1667, 0.349], ["H", 0.8333, 0.5, 0.349], ["H", 0.0, 0.8333, 0.349], ["H", 0.0, 0.3333, 0.349], ["Si", 0.9949, 0.5022, 0.0004], ["Si", 0.1629, 0.8368, 0.9979], ["Si", 0.998, 0.0039, 0.0007], ["Si", 0.1649, 0.3356, 0.9985], ["Si", 0.3333, 0.6708, 0.0], ["Si", 0.3287, 0.1637, 0.9962], ["Si", 0.5001, 0.5051, 0.9987], ["Si", 0.6694, 0.8392, 0.0023], ["Si", 0.5053, 0.0011, 0.0005], ["Si", 0.6663, 0.334, 0.9999], ["Si", 0.8337, 0.6681, 0.9996], ["Si", 0.8339, 0.1691, 0.001], ["C", 0.1645, 0.67, 0.0127], ["C", 0.3343, 0.0003, 0.0121], ["C", 0.1673, 0.1701, 0.0132], ["C", 0.332, 0.5018, 0.0131], ["C", 0.4997, 0.834, 0.0151], ["C", 0.4973, 0.3337, 0.0115], ["C", 0.6675, 0.6691, 0.0134], ["C", 0.8348, 0.0042, 0.0155], ["C", 0.6674, 0.1694, 0.0144], ["C", 0.8302, 0.501, 0.0148], ["C", 0.9988, 0.8359, 0.0135], ["C", 0.0003, 0.3369, 0.0134], ["Si", 0.1663, 0.6677, 0.0556], ["Si", 0.3333, 0.9999, 0.0553], ["Si", 0.1674, 0.1678, 0.0555], ["Si", 0.3328, 0.4998, 0.0557], ["Si", 0.4995, 0.8332, 0.0566], ["Si", 0.4988, 0.3328, 0.0551], ["Si", 0.6668, 0.6667, 0.056], ["Si", 0.834, 0.0008, 0.0569], ["Si", 0.6667, 0.1672, 0.0564], ["Si", 0.8326, 0.5, 0.0564], ["Si", 0.9999, 0.8335, 0.0559], ["Si", 0.0003, 0.3338, 0.056], ["C", 0.1667, 0.5, 0.0701], ["C", 0.3333, 0.8333, 0.0701], ["C", 0.1667, 1.0, 0.0701], ["C", 0.3333, 0.3333, 0.0701], ["C", 0.5, 0.6667, 0.0701], ["C", 0.5, 0.1667, 0.0701], ["C", 0.6667, 0.5, 0.0701], ["C", 0.8333, 0.8333, 0.0701], ["C", 0.6667, 1.0, 0.0701], ["C", 0.8333, 0.3333, 0.0701], ["C", 0.0, 0.6667, 0.0701], ["C", 0.0, 0.1667, 0.0701], ["Si", 0.1667, 0.5, 0.1124], ["Si", 0.3333, 0.8333, 0.1124], ["Si", 0.1667, 1.0, 0.1124], ["Si", 0.3333, 0.3333, 0.1124], ["Si", 0.5, 0.6667, 0.1124], ["Si", 0.5, 0.1667, 0.1124], ["Si", 0.6667, 0.5, 0.1124], ["Si", 0.8333, 0.8333, 0.1124], ["Si", 0.6667, 1.0, 0.1124], ["Si", 0.8333, 0.3333, 0.1124], ["Si", 0.0, 0.6667, 0.1124], ["Si", 0.0, 0.1667, 0.1124], ["C", 0.1667, 0.6667, 0.1265], ["C", 0.3333, 0.0, 0.1265], ["C", 0.1667, 0.1667, 0.1265], ["C", 0.3333, 0.5, 0.1265], ["C", 0.5, 0.8333, 0.1265], ["C", 0.5, 0.3333, 0.1265], ["C", 0.6667, 0.6667, 0.1265], ["C", 0.8333, 0.0, 0.1265], ["C", 0.6667, 0.1667, 0.1265], ["C", 0.8333, 0.5, 0.1265], ["C", 0.0, 0.8333, 0.1265], ["C", 0.0, 0.3333, 0.1265], ["Si", 0.1667, 0.6667, 0.1687], ["Si", 0.3333, 0.0, 0.1687], ["Si", 0.1667, 0.1667, 0.1687], ["Si", 0.3333, 0.5, 0.1687], ["Si", 0.5, 0.8333, 0.1687], ["Si", 0.5, 0.3333, 0.1687], ["Si", 0.6667, 0.6667, 0.1687], ["Si", 0.8333, 0.0, 0.1687], ["Si", 0.6667, 0.1667, 0.1687], ["Si", 0.8333, 0.5, 0.1687], ["Si", 0.0, 0.8333, 0.1687], ["Si", 0.0, 0.3333, 0.1687], ["C", 1.0, 0.5, 0.1826], ["C", 0.1667, 0.8333, 0.1826], ["C", 0.0, 0.0, 0.1826], ["C", 0.1667, 0.3333, 0.1826], ["C", 0.3333, 0.6667, 0.1826], ["C", 0.3333, 0.1667, 0.1826], ["C", 0.5, 0.5, 0.1826], ["C", 0.6667, 0.8333, 0.1826], ["C", 0.5, 1.0, 0.1826], ["C", 0.6667, 0.3333, 0.1826], ["C", 0.8333, 0.6667, 0.1826], ["C", 0.8333, 0.1667, 0.1826], ["Si", 1.0, 0.5, 0.2249], ["Si", 0.1667, 0.8333, 0.2249], ["Si", 0.0, 0.0, 0.2249], ["Si", 0.1667, 0.3333, 0.2249], ["Si", 0.3333, 0.6667, 0.2249], ["Si", 0.3333, 0.1667, 0.2249], ["Si", 0.5, 0.5, 0.2249], ["Si", 0.6667, 0.8333, 0.2249], ["Si", 0.5, 1.0, 0.2249], ["Si", 0.6667, 0.3333, 0.2249], ["Si", 0.8333, 0.6667, 0.2249], ["Si", 0.8333, 0.1667, 0.2249], ["C", 0.1667, 0.6667, 0.2389], ["C", 0.3333, 0.0, 0.2389], ["C", 0.1667, 0.1667, 0.2389], ["C", 0.3333, 0.5, 0.2389], ["C", 0.5, 0.8333, 0.2389], ["C", 0.5, 0.3333, 0.2389], ["C", 0.6667, 0.6667, 0.2389], ["C", 0.8333, 0.0, 0.2389], ["C", 0.6667, 0.1667, 0.2389], ["C", 0.8333, 0.5, 0.2389], ["C", 0.0, 0.8333, 0.2389], ["C", 0.0, 0.3333, 0.2389], ["H", 0.1667, 0.6667, 0.2628], ["H", 0.3333, 0.0, 0.2628], ["H", 0.1667, 0.1667, 0.2628], ["H", 0.3333, 0.5, 0.2628], ["H", 0.5, 0.8333, 0.2628], ["H", 0.5, 0.3333, 0.2628], ["H", 0.6667, 0.6667, 0.2628], ["H", 0.8333, 0.0, 0.2628], ["H", 0.6667, 0.1667, 0.2628], ["H", 0.8333, 0.5, 0.2628], ["H", 0.0, 0.8333, 0.2628], ["H", 0.0, 0.3333, 0.2628], ["O", 0.3222, 0.0115, 0.8793], ["Y", 0.5095, 0.1452, 0.6784], ["Y", 0.9469, 0.982, 0.7924], ["Y", 0.6655, 0.8553, 0.8694], ["Y", 0.3386, 0.3364, 0.6814], ["O", 0.4894, 0.9783, 0.6483], ["O", 0.466, 0.8667, 0.9062], ["O", 0.0659, 0.153, 0.8283], ["Y", 0.322, 0.7887, 0.7514], ["O", 0.5492, 0.9589, 0.7823], ["O", 0.1738, 0.3364, 0.649], ["Be", 0.2347, 0.2776, 0.8159], ["O", 0.7568, 0.9285, 0.8259], ["O", 0.6085, 0.5847, 0.8332], ["Y", 0.3102, 0.1411, 0.7468], ["Be", 0.6186, 0.0405, 0.9005], ["Be", 0.1941, 0.5588, 0.8274], ["O", 0.3897, 0.65, 0.7655], ["O", 0.8269, 0.1541, 0.9645], ["Y", 0.0484, 0.3579, 0.7474], ["O", 0.3429, 0.5438, 0.9079], ["O", 0.5071, 0.3926, 0.8946], ["O", 0.0631, 0.8688, 0.8149], ["N", 0.3071, 0.1424, 0.9576], ["N", 0.9054, 0.4155, 0.7039], ["Be", 0.8464, 0.3957, 0.6685], ["O", 0.9783, 0.4845, 0.6471], ["O", 0.3357, 0.6782, 0.9634], ["O", 0.7267, 0.42, 0.8422], ["O", 0.1165, 0.6808, 0.9012], ["O", 0.1932, 0.3713, 0.7115], ["Y", 0.162, 0.0803, 0.8673], ["O", 0.5131, 0.9908, 0.7144], ["Be", 0.1844, 0.0243, 0.6626], ["N", 0.8228, 0.2631, 0.7709], ["N", 0.7831, 0.4802, 0.9141], ["O", 0.6337, 0.0528, 0.8651], ["O", 0.7348, 0.0047, 0.9159], ["Y", 0.346, 0.3405, 0.9318], ["Y", 0.9303, 0.4708, 0.8744], ["Be", 0.1306, 0.0038, 0.9487], ["O", 0.9189, 0.3106, 0.836], ["Y", 0.1397, 0.4913, 0.6784], ["Be", 0.7423, 0.5753, 0.8452], ["Be", 0.8267, 0.5003, 0.9521], ["O", 0.5154, 0.2043, 0.7663], ["Y", 0.7024, 0.3454, 0.7385], ["O", 0.4524, 0.7233, 0.8481], ["O", 0.588, 0.1667, 0.9127], ["Y", 0.9951, 0.6495, 0.7202], ["O", 0.0725, 0.9692, 0.9129], ["O", 0.6764, 0.8621, 0.9661], ["Y", 0.5288, 0.2154, 0.8663], ["Y", 0.9156, 0.4694, 0.7998], ["O", 0.6724, 0.8428, 0.6499], ["O", 0.6845, 0.6836, 0.9019], ["O", 0.753, 0.5755, 0.7255], ["Be", 0.985, 0.8129, 0.6597], ["O", 0.3331, 0.1548, 0.6482], ["O", 0.7802, 0.9705, 0.6991], ["O", 0.5488, 0.5469, 0.7659], ["Y", 0.1511, 0.5343, 0.9321], ["Be", 0.6796, 0.3144, 0.9284], ["Y", 0.5241, 0.3611, 0.8019], ["Be", 0.47, 0.0612, 0.7879], ["Y", 0.3072, 0.7994, 0.8687], ["O", 0.0718, 0.9232, 0.7565], ["O", 0.9727, 0.1233, 0.7516], ["O", 0.7452, 0.8538, 0.767], ["O", 0.0169, 0.9869, 0.6495], ["O", 0.5322, 0.0016, 0.9639], ["O", 0.1545, 0.8531, 0.9605], ["Y", 0.714, 0.1171, 0.8186], ["Y", 0.9884, 0.9941, 0.7146], ["O", 0.3197, 0.6565, 0.6487], ["O", 0.7522, 0.5012, 0.7787], ["O", 0.6855, 0.3469, 0.963], ["O", 0.8273, 0.1425, 0.6494], ["O", 0.898, 0.6892, 0.8584], ["Y", 0.6879, 0.6558, 0.6835], ["Y", 0.4649, 0.8051, 0.6825], ["O", 0.1584, 0.339, 0.9608], ["O", 0.9495, 0.795, 0.6939], ["N", 0.1107, 0.6405, 0.8352], ["N", 0.514, 0.5011, 0.6532], ["Be", 0.6564, 0.5197, 0.9042], ["O", 0.8379, 0.6519, 0.9629], ["Y", 0.5661, 0.7318, 0.7995], ["O", 0.3026, 0.9544, 0.7779], ["Be", 0.0287, 0.7391, 0.8361], ["O", 0.4883, 0.2849, 0.7106], ["O", 0.1828, 0.2456, 0.8958], ["O", 0.2083, 0.0796, 0.697], ["Be", 0.7791, 0.9989, 0.6654], ["O", 0.6908, 0.3251, 0.6511], ["Be", 0.6997, 0.5807, 0.757], ["Y", 0.3667, 0.985, 0.9323], ["Y", 0.39, 0.4806, 0.8634], ["O", 0.3553, 0.2706, 0.8416], ["O", 0.4986, 0.519, 0.962], ["Be", 0.144, 0.8973, 0.7848], ["O", 0.5206, 0.1442, 0.8195], ["O", 0.0013, 0.0098, 0.964], ["O", 0.5079, 0.6561, 0.7109], ["O", 0.9881, 0.3538, 0.9062], ["Be", 0.0549, 0.2953, 0.833], ["Y", 0.9345, 0.7352, 0.9163], ["Be", 0.6917, 0.0107, 0.9522], ["O", 0.1522, 0.858, 0.6494], ["Be", 0.4736, 0.6042, 0.7439], ["O", 0.0756, 0.591, 0.7619], ["Y", 0.5247, 0.7124, 0.9339], ["Y", 0.7169, 0.0249, 0.745], ["N", 0.2177, 0.4281, 0.8256], ["Y", 0.9759, 0.1619, 0.9272], ["O", 0.9768, 0.5047, 0.9638], ["O", 0.8469, 0.68, 0.6462], ["O", 0.2315, 0.7026, 0.7063], ["O", 0.2868, 0.2536, 0.7843]]}, "definitions": "The barrier for holes is the channel's valence edge less the insulator's, and that for electrons is the insulator's conduction edge less the channel's. By our own rule, the glass's valence edge passes over one filled level for every 20 anions, which in oxides usually puts it 0.2 to 0.7 eV under the highest, and with nitrogen can put it further. Its conduction edge passes over up to as many empty levels that are spread over fewer than ten atoms.", "run_times": ["r²SCAN and HSE06 on the channel's crystal (8 atoms): 8 s on 16 vCPUs (Intel Xeon).", "melt, quench and vibrations of the glass with PET-MAD, 6 runs (112 atoms): 2,120 to 2,527 s each on 4 vCPUs (AMD EPYC).", "r²SCAN relaxation of the glass in the DFT code, 6 runs (112 atoms): 269 to 665 s each on 16 vCPUs (Intel Xeon).", "levels of the glass in the DFT code, once with HSE06 and twice with dielectric-dependent PBE0, 6 runs (112 atoms): 243 to 644 s each on 16 vCPUs (Intel Xeon).", "melt and quench of the insulator on the channel with PET-MAD, 10 runs (287 atoms): 723 to 2,411 s each on 16 vCPUs (AMD EPYC, Intel Xeon).", "r²SCAN relaxation of the stack in the DFT code, 10 runs (383 atoms): 186 to 291 s each on 16 vCPUs (Intel Xeon)."]}